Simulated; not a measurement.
{"step": "H2O* → OH* + H*", "covered_by": "(Cp)*, 3 in the cell, or 1.9 a nm²", "abbreviations": {"Cp": "cyclopentadienyl, C5H5"}, "face": "Ir(111)", "about": "Part of a network of reactions for the thermal atomic layer deposition of Ir on itself. The slab was cut from the crystal at rev-vdW-DF2's lattice (a = 3.859 Å), and is 11.1 Å thick, with its lowest 67% of atoms held. In rev-vdW-DF2's tests of this slab with Cl, CO and an adatom, a finer k-mesh than the energies' moved an energy of adsorption by up to 0.02 eV (1.0%), a wider cell (where the site was the same) by 0.05 eV (2.3%), and more held layers by 0.06 eV (2.9%), where the percentages are of those energies' mean size.", "method": "Plane-wave PAW DFT in our DFT code. rev-vdW-DF2 made the structures and vibrations, from starts that learned potentials proposed, and r²SCAN+rVV10, optB88-vdW and RPBE are single points on those structures. optB88-vdW is close kin to rev-vdW-DF2, so their agreement shows little. RPBE has no dispersion, so it binds large fragments too weakly, to the slab and to each other. A star marks what is adsorbed. Energies are electronic, with no zero-point energy unless they say so. PET-MAD ran with D3 dispersion. The slab is Ir150, with its lowest 100 atoms held, in a cell of 1.61 nm² by 27.5 Å, with a dipole correction. Its k-mesh is 2×2 shifted for structures and 3×3 shifted for energies, which are extrapolated from a Gaussian smearing of 0.2 eV. Each energy had a search for lower electronic states. rev-vdW-DF2's also tested for a magnet, and the other methods have spin only where it found one. In a bond or a structure the slab's atoms are marked (s) and the layer's (l), and z is from the slab's highest atom under the layer alone. Atoms count as bonded within 1.22 times the sum of their covalent radii plus 0.1 Å, and hollows of different stacking aren't told apart. Wavenumbers are with the slab held still, so by the reduced mass the stretch of a bond to one of its atoms is too low, by up to about half where that atom is much the lighter. The layer is held still too, so the stretch of a heavy atom's bond to one of its light atoms can be several times too low. The layer's copies are spectators, and whatever the equation names is added to them. Every structure has that same count, which stay whole on the slab but are arranged anew, and its energy is taken against the layer alone, as its own search arranged it, which needn't be the lowest way. What is added can squeeze the spectators into the rest of a small cell, which can cost more than on a wide face at this coverage. Only a metal atom that is added, bare or in a complex, may bond to spectators, and not if one of its ligands is their like. Any other bond to one counts as another species, and so as another step. Whether such a layer would form, or last at a process's temperature, isn't tested here. Each reactant and product is at its lowest found, in a cell of its own with the whole layer.", "the_layer_alone_in_rev-vdW-DF2": {"copies_by_their_bonds": {"C to 1 Ir (×5)": 3}}, "search": "The learned potential PET-MAD began 18 scans and 40 guesses with the bonds half made, tried tops in 64 further arrangements of the spectators, and refined the lowest. DFT tried 3 of its lowest paths, and a lower one may exist. Moves between sites, of the spectators too, are taken to be faster than the step.", "known_errors": ["Against 15 barriers of small molecules on Ru, Rh, Ir and NiAl, derived from measurements (three are those of functionals that match molecular beams, one of them RPBE), the mean absolute error was 0.41 eV (46% of the mean size) in rev-vdW-DF2, 0.50 (55%) in r²SCAN+rVV10, 0.35 (39%) in optB88-vdW and 0.16 (18%) in RPBE. On average rev-vdW-DF2 put the 7 from the gas 0.56 eV (77%) too low, the 5 splittings on the surface 0.29 eV (31%) too low and the 3 recombinations 0.28 eV (22%) too high. In rev-vdW-DF2, 29 differences between them of over 0.2 eV (0.87 on average) were 58% off, and 86% had the right sign. So rev-vdW-DF2 missed our pass mark (0.2 eV and 25%, with differences under 50% off and 85% right in sign). RPBE met it. Trends between faces are barely tested. No measured case had a halogen, a precursor or a large ligand, or was on Mo or a silicide.", "That check is of clean faces. Among spectators only two values were checked, water's binding among O on Ru and CO's barrier to burning among O on Rh (with 0.44 of a layer, against the measured 0.5), and the mean absolute error was 0.18 eV (20% of the mean size) in rev-vdW-DF2, 0.33 (37%) in r²SCAN+rVV10, 0.18 (21%) in optB88-vdW and 0.27 (30%) in RPBE. These are too few for a pass.", "A lower arrangement may exist. A fragment that is no step's reactant has seldom had such a start.", "Of 161 random states and tops on covered faces, a search twice as long from another seed found one lower by over 0.1 eV for 29 (18%), by 1.12 eV at most, and only a higher one for 25. It found one for 1 of the 2 that had none.", "In 14 random cases with no spin in the narrower cells, VASP's r²SCAN+rVV10 gave the saddles' heights over their two ends within 0.008 eV of this program's on average (1.0% of their mean size), and 0.04 eV at worst."], "outcome": "The top is a saddle that was converged on DFT's forces, with a negative curvature along its mode. DFT relaxations from its two sides gave the structures before and after it. Those could stop at 0.05 eV/Å, so either may be a shelf and no true minimum.", "top_above_the_reactants_eV": {"covered": {"r²SCAN+rVV10": 0.79, "RPBE": 0.73}, "clean": {"rev-vdW-DF2": 0.79, "r²SCAN+rVV10": 0.86, "optB88-vdW": 0.81, "RPBE": 0.87}}, "top_above_the_free_molecule_eV": {"covered": {"r²SCAN+rVV10": 0.25, "RPBE": 0.79, "signs": "agree"}, "clean": {"rev-vdW-DF2": 0.26, "r²SCAN+rVV10": 0.16, "optB88-vdW": 0.28, "RPBE": 0.79}}, "top_above_the_products_eV": {"covered": {"r²SCAN+rVV10": 0.88, "optB88-vdW": 0.79, "RPBE": 0.54}, "clean": {"rev-vdW-DF2": 0.56, "r²SCAN+rVV10": 0.68, "optB88-vdW": 0.57, "RPBE": 0.49}}, "reaction_energy_eV": {"covered": {"rev-vdW-DF2": -0.01, "r²SCAN+rVV10": -0.1, "optB88-vdW": -0.02, "RPBE": 0.19, "range": "0.29 eV, of values near zero (0.09 eV without RPBE)", "signs": "differ, but only by RPBE's"}, "clean": {"rev-vdW-DF2": 0.23, "r²SCAN+rVV10": 0.18, "optB88-vdW": 0.23, "RPBE": 0.38}}, "rise_of_the_top_from_the_clean_face_eV": {"r²SCAN+rVV10": 0.09, "optB88-vdW": 0.07, "RPBE": 0.0, "signs": "too near zero to tell"}, "rates": {"about": "By transition-state theory, at kT/h over the highest in free energy of the top and the two sides, with no tunnelling, diffusion or count of equivalent paths. Where two fragments meet, a constant is per site, and is to be multiplied by both coverages. The adsorbate's atoms vibrate harmonically on a rigid slab, with imaginary modes and those under 50 cm⁻¹ raised to that, which understates the entropy of what is loosely bound. They leave out the layer's own vibrations and the entropy of its arrangements.", "°C": [200, 300, 400], "forward": {"rev-vdW-DF2_zero_point_change_to_the_top_eV": -0.16, "rev-vdW-DF2_prefactor_over_the_top_at_300_°C_per_s": "6.6e+11", "log10_rate_constant_per_s": {"rev-vdW-DF2": [5.6, 6.7, 7.4], "r²SCAN+rVV10": [5.1, 6.3, 7.1], "optB88-vdW": [5.4, 6.5, 7.3], "RPBE": [5.8, 6.8, 7.6], "range": [0.7, 0.5, 0.5], "range_without_RPBE": [0.5, 0.4, 0.3]}}, "backward": {"rev-vdW-DF2_zero_point_change_to_the_top_eV": -0.06, "rev-vdW-DF2_prefactor_over_the_top_at_300_°C_per_s": "4.5e+12", "log10_rate_constant_per_s": {"rev-vdW-DF2": [5.2, 6.5, 7.5], "r²SCAN+rVV10": [3.9, 5.4, 6.5], "optB88-vdW": [4.9, 6.3, 7.3], "RPBE": [7.6, 8.5, 9.1], "range": [3.7, 3.1, 2.6], "range_without_RPBE": [1.3, 1.1, 1.0]}}, "from_the_gas": {"about": "Of an ideal gas that is trapped at every collision, and then either leaves or takes this step, on 15 sites a nm². It assumes a free way to where the path begins, which may be a ready hole in the layer, so the real chance may be orders of magnitude lower.", "collisions_per_site_and_s_at_10_Pa": [19000.0, 17000.0, 16000.0], "log10_chance_per_collision_if_the_way_in_is_free": {"rev-vdW-DF2": [-5.7, -5.2, -4.8], "r²SCAN+rVV10": [-4.8, -4.4, -4.1], "optB88-vdW": [-5.8, -5.3, -4.8], "RPBE": [-10.4, -9.1, -8.1], "range": [5.6, 4.7, 4.0], "range_without_RPBE": [1.0, 0.9, 0.7]}}}, "in_rev-vdW-DF2": {"apart": {"H2O*": "no bond to the slab", "H*": "H to 1 Ir", "OH*": "O to 1 Ir"}, "along_the_path": {"before": {"eV_against_the_top_on_the_structures_mesh": -0.63, "parting_O1–H2_Å": 0.98, "bonded": "no bond to the slab"}, "top": {"eV_against_the_top_on_the_structures_mesh": 0.0, "parting_O1–H2_Å": 1.43, "bonded": "O to 1 Ir; H to 1 Ir"}, "after": {"eV_against_the_top_on_the_structures_mesh": -0.58, "parting_O1–H2_Å": 2.87, "bonded": "O to 1 Ir; H to 1 Ir"}}, "at_the_top": {"bonds_to_the_slab_Å": {"O1–Ir(s)": [2.14], "H2–Ir(s)": [1.78]}, "own_bonds_Å": {"O1–H3": 0.98}, "bader_charge_e": -0.24, "bader_charges_e": {"O1": -0.98, "H2": 0.22, "H3": 0.52}, "work_function_eV": {"the_layer_alone": 4.04, "with_it": 4.07}, "wavenumbers_cm-1": "1041i 133 252 387 420 773 899 1064 3572", "to_the_nearest_spectators_Å": ["O1–H(l) 2.68", "H3–H(l) 3.04", "H2–H(l) 3.70"], "structure_Å": "O1 0.00 0.00 1.95; H2 -0.66 1.12 1.37; H3 0.86 0.38 2.22; Ir(s) 0.24 -0.37 -0.15; Ir(s) -1.13 1.98 -0.12; H(l) 0.16 -2.64 2.36; H(l) 2.29 3.05 2.40; H(l) -4.10 0.30 2.47"}}, "notes": ["H2O* is bound differently on the clean face (O to 1 Ir), so the two faces' values are of unlike states.", "Some of the clean face's values are from a cell of another width."], "run_times": ["a search for a fragment's layers with the learned potential PET-MAD (230 atoms): 4,885 s on 16 vCPUs (AMD EPYC).", "anneals by molecular dynamics, and relaxations with a learned potential, and not DFT (180 atoms): 146 s on one shared H100.", "relaxations with a learned potential, and not DFT (180 atoms): 1 s on one shared H100.", "rev-vdW-DF2 relaxation of a slab in our DFT code, 5 runs (180 atoms): 183 to 403 s each on 16 vCPUs (AMD EPYC, Intel Xeon).", "a run of our DFT code that needed more memory, 3 runs (180 to 183 atoms): 338 to 652 s each on 16 vCPUs (AMD EPYC, Intel Xeon).", "rev-vdW-DF2 single point on a slab in our DFT code, with a search for lower electronic states, 3 runs (180 to 183 atoms): 732 to 957 s each on 32 vCPUs (AMD EPYC, Intel Xeon).", "a search for a fragment's poses with the learned potential PET-MAD (153 atoms): 241 s on 16 vCPUs (AMD EPYC).", "a search for a step's saddles with the learned potential PET-MAD, 2 runs (153 to 183 atoms): 1,297 to 1,529 s each on 16 vCPUs (AMD EPYC, Intel Xeon).", "a search for a fragment's poses among spectators with the learned potential PET-MAD (183 atoms): 773 s on 16 vCPUs (AMD EPYC).", "rev-vdW-DF2 search for a saddle and its ends in our DFT code, with the learned potential PET-MAD choosing the steps (183 atoms): 4,311 s on 16 vCPUs (Intel Xeon).", "r²SCAN+rVV10 single point on a slab in our DFT code, with a search for lower electronic states, 2 runs (180 to 183 atoms): 1,218 to 1,385 s each on 16 vCPUs (Intel Xeon).", "optB88-vdW single point on a slab in our DFT code, with a search for lower electronic states, 2 runs (180 to 183 atoms): 444 to 478 s each on 16 vCPUs (Intel Xeon).", "RPBE single point on a slab in our DFT code, with a search for lower electronic states, 2 runs (180 to 183 atoms): 255 to 559 s each on 16 vCPUs (Intel Xeon).", "rev-vdW-DF2 single point on a slab in our DFT code, with a search for lower electronic states (180 atoms): 213 s on 16 vCPUs (Intel Xeon).", "rev-vdW-DF2 force constants of an adsorbate by finite differences in our DFT code (183 atoms): 1,024 s on 16 vCPUs (AMD EPYC)."]}